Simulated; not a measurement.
{"formula": "InRuO4", "space_group": "P2/c", "property": "lattice thermal conductivity", "of": {"temperature_K": 300}, "method": {"name": "the phonons' Boltzmann equation with three-phonon, four-phonon and isotope scattering but none by spins, and wave-like tunnelling between branches, on forces from r²SCAN", "program": "The DFT code, phono3py 4.13 and FourPhonon 1.3, with our own scripts for the force constants", "known_error": "In our test of r²SCAN near 300 K on 44 crystals that are bonded in three dimensions, it lay typically 13% above single crystals' measured values and 50% above polycrystals', and one in ten was off by a factor of 2. None of those was a metal or a magnet, or held hydrogen."}, "notes": ["The conductivity is a mean over directions, for the perfect lattice as it is at 0 K, whether or not that survives to this temperature.", "The force constants were fitted to the forces in 118 randomly displaced supercells, with Born charges found by perturbation theory with PBEsol+U, on the crystal as relaxed in that, with a U of 3.5 eV on Ru.", "The forces are those of the antiferromagnetic state that was calculated, at 0 K. Heat that the spins carry is left out, and so is their scattering of phonons. That scattering would lower the lattice's part, above all where the spins are disordered. In our test at 300 K, MnF₂, MnO and MnTe, and NiO and Fe₂O₃ with a U, came out at 0.7 to 1.4 times their measured conductivities, but Cr₂O₃ at 3.4 times.", "The strongest bonds set the cubic forces' share, which says little of a loosely held atom.", "The carriers' medians are weighted by the heat that each mode carries, and that of the free path needn't be the product of the other two. These medians follow whichever modes still carry the heat, so more scattering can raise them.", "Branches are counted from the lowest at each wavevector.", "The phonons' mesh has 729 wavevectors, and a listed mode's share of the heat is that of all its equivalent wavevectors together. The modes nearest Γ also stand for the longer waves that the mesh misses, so their shares, and those of the lowest frequencies, depend on the mesh.", "Tunnelling between branches is in the conductivity, and is left out of the shares of the heat and of the medians.", "The crystal is taken as perfectly ordered, and any mixing of its elements on one kind of site, as in a solid solution, would usually lower the conductivity, and greatly if their masses differ widely.", "The heat capacity and the diffusivity too are the vibrations' alone.", "Wavevectors q are in the reciprocal axes of the conventional cell.", "The remaining notes are on the crystal's structure and ground state.", "r²SCAN can choose the wrong magnetic order, or give one to a crystal that really has none."], "caution": "The crystal's structure or ground state is in some doubt; see the notes after the results.", "structure": {"cell": {"a": 4.688, "b": 5.74, "c": 5.197, "beta": 92.83}, "sites": [["In", "2e", 0, 0.1725, 0.25], ["Ru", "2f", 0.5, 0.6535, 0.25], ["O", "4g", 0.2465, 0.1241, 0.6017], ["O", "4g", 0.2838, 0.3986, 0.0581]], "relaxed_in": "r²SCAN", "starting_structure": "a calculated one from the Open Quantum Materials Database"}, "values": {"conductivity_W_per_m_K": 14, "conductivity_by_axis_W_per_m_K": {"a": 13, "b": 12, "c": 17}, "isotopically_pure_conductivity_W_per_m_K": 14, "conductivity_in_100_nm_grains_W_per_m_K": 8.0, "conductivity_by_axis_within_one_100_nm_grain_W_per_m_K": {"a": 7.6, "b": 6.5, "c": 9.7}, "frequency_below_which_heat_is_carried_in_100_nm_grains_cm-1": {"50%": 97, "90%": 236}, "percent_of_heat_by_the_lowest_three_branches_in_100_nm_grains": 64, "lattice_thermal_diffusivity_mm2_per_s": 5.2, "isochoric_heat_capacity_MJ_per_m3_K": 2.69, "heat_carriers": {"median_free_path_nm": 62, "median_speed_km_per_s": 3.1, "median_lifetime_ps": 18, "percent_of_heat_capacity_that_carries_half_the_heat": 1.1}, "frequency_below_which_heat_is_carried_cm-1": {"50%": 73, "90%": 182}, "percent_of_heat_by_frequency_cm-1": {"0 to 50": 30, "50 to 100": 39, "100 to 150": 15, "150 to 200": 7, "200 to 250": 3, "250 to 300": 2, "over 300": 4}, "percent_of_heat_by_branch": {"1": 30, "2": 23, "3": 26, "4": 3, "5": 3, "6": 2, "7 to 36": 14}, "modes_that_carry_the_most_heat": [{"branch": 3, "at": "q = (0, 0, 1/9)", "equivalent_wavevectors": 2, "frequency_cm-1": 50, "speed_km_per_s": 6.8, "lifetime_ps": 74, "percent_of_heat": 3.7}, {"branch": 3, "at": "q = (1/9, 0, 0)", "equivalent_wavevectors": 2, "frequency_cm-1": 48, "speed_km_per_s": 5.9, "lifetime_ps": 65, "percent_of_heat": 2.9}, {"branch": 3, "at": "q = (0, 1/9, 1/9)", "equivalent_wavevectors": 4, "frequency_cm-1": 64, "speed_km_per_s": 6.3, "lifetime_ps": 33, "percent_of_heat": 2.4}, {"branch": 3, "at": "q = (0, 1/9, 0)", "equivalent_wavevectors": 2, "frequency_cm-1": 40, "speed_km_per_s": 6.1, "lifetime_ps": 68, "percent_of_heat": 2.4}, {"branch": 1, "at": "q = (0, 1/9, 0)", "equivalent_wavevectors": 2, "frequency_cm-1": 22, "speed_km_per_s": 3.4, "lifetime_ps": 190, "percent_of_heat": 2.1}, {"branch": 1, "at": "q = (0, 1/9, 1/9)", "equivalent_wavevectors": 4, "frequency_cm-1": 32, "speed_km_per_s": 3.3, "lifetime_ps": 100, "percent_of_heat": 2.0}, {"branch": 2, "at": "q = (0, 0, 1/9)", "equivalent_wavevectors": 2, "frequency_cm-1": 27, "speed_km_per_s": 3.8, "lifetime_ps": 110, "percent_of_heat": 1.7}, {"branch": 1, "at": "q = (1/9, 1/9, 0)", "equivalent_wavevectors": 4, "frequency_cm-1": 28, "speed_km_per_s": 2.6, "lifetime_ps": 130, "percent_of_heat": 1.7}], "heat_capacity_weighted_anharmonic_linewidth_percent_of_frequency": 1.1, "cubic_forces_at_classical_thermal_displacements_percent_of_harmonic": 15, "four_phonon_percent_of_heat_carrying_phonons_scattering": 4, "tunnelling_percent_of_conductivity": 2}, "ground_state": {"method": "r²SCAN", "program": "dft", "energy_above_hull_meV_per_atom": 0, "magnetic_order": "antiferromagnetic"}, "notes_on_the_results": {"notes": ["The conductivity would be 4% higher without four-phonon scattering, and unchanged in the relaxation-time approximation.", "Our own correction for the longest sound waves, which phono3py's mesh samples poorly, gives 13% of the conductivity.", "The grains' walls are taken to scatter every phonon. The conductivity in grains includes 0.27 W/(m K) of tunnelling, which was calculated again with the walls' scattering added to the modes' widths. The values by axis within one grain include tunnelling.", "By the fitted force constants, the lowest optical mode at Γ is 125 cm⁻¹, moving the atoms mostly along a, with 85% of its kinetic energy on In; and the lowest mode of the waves that double the cell, at q = (1/2, 1/2, 0), is 74 cm⁻¹, with 63% of its kinetic energy on In and 27% on Ru. A mode can be low because its atoms are heavy, so these shares needn't show which atom is held most loosely.", "A separate calculation of its harmonic spectrum, by frozen waves, found no imaginary mode at its own wavevectors.", "The remaining notes are on the crystal's structure and ground state.", "Without a U, the gap in r²SCAN of a compound with moments on an open d shell can be several times too narrow.", "The ground state leaves out spin–orbit coupling, which is strong on Ru, and can change or remove the moments, and with them the order and any gap."]}, "run_times": {"this_property": ["Drawing of randomly displaced supercells: 2 s on 4 vCPUs (AMD EPYC).", "r²SCAN single point, 122 runs (spin-polarised): from 11 s (36 atoms, 16 k-points) to 52 s (60 atoms, 3×3×3 k-mesh) on 16 vCPUs (AMD EPYC), summing to 42 min.", "PBEsol+U single point, 3 runs (12 atoms, spin-polarised): from 13 s (72 k-points) to 36 s (288 k-points) on 4 vCPUs (AMD EPYC), summing to 81 s.", "PBEsol+U relaxation (12 atoms, 150 k-points, spin-polarised, 7 steps): 16 s on 16 vCPUs (AMD EPYC).", "PBEsol+U single point with band energies, 3 runs (12 atoms, 280 k-points, spin-polarised): from 13 s (bands at 40 k-points) to 27 s (bands at 261 k-points) on 16 vCPUs (AMD EPYC), summing to 55 s.", "PBEsol+U DFPT permittivity and Born charges with their ground state (12 atoms, 160 k-points, further k-points of its own for the field's response, spin-polarised): 51 s on 16 vCPUs (AMD EPYC).", "phono3py and FourPhonon, phonon Boltzmann transport with three-phonon scattering and randomly sampled four-phonon processes, after a fit of force constants to given forces (12 atoms, 729 three-phonon q-points): 9.6 min on 16 vCPUs (AMD EPYC).", "Together these used 14 vCPU-hours."]}}